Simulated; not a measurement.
{"formula": "Na3PuO4(OH)2", "space_group": "Fdd2", "property": "orbital make-up of the electronic states", "method": {"name": "r²SCAN+U (U = 1 eV on Pu), with Löwdin's projections of the states", "program": "dft", "known_error": "We haven't tested it with a U on an f shell, and without a U another choice of orbitals often changes a share by 10 to 60% of itself, and typically moves a centre by 0.1 eV, or by 0.3 for an early metal's d and 0.7 for a metal's p."}, "notes": ["The DFT code projects the states on free atoms' orbitals, made orthogonal by Löwdin's method, and our own script averages over energy, so counts and shares are approximate.", "A shell's centre is the mean energy of the middle 80% of its filled states, over all its element's atoms, and its marks are the means around their 10% and 90% points. Its count includes its share of the bonds, so a formally empty shell has one too.", "What a shell has below the lowest energy that is counted, as in the 2s bands of N, O and F, is left out, so its count can be short.", "Energies are from the valence-band top, and states are counted down to −12 eV. A shell may have gaps between its marks, so its centre is a mean and needn't be a level. Weight in a distant band can pull a mark far out, and the centre too.", "The U lowers the filled states of the shell that it acts on and raises the empty ones, so these figures depend on its size.", "In reality the 5f states of Pu are much changed by spin–orbit coupling and by correlation, which are left out, so their figures are only a rough guide.", "The shares of the highest filled and the lowest empty state are means over any states that are degenerate with them. Those within 0.3 eV can differ, since a flatter band nearby can outweigh that state.", "The rest of the states lies in shells that aren't named, such as most elements' outer s, or in no orbital, as between the atoms. Most metals' empty p shells aren't projected on, so their neighbours' counts and shares take in part of that weight.", "The d shell of Pu is wide enough to take in part of the neighbours' states, so its weight in the filled states can be too high.", "The remaining notes are on the crystal's structure and ground state.", "With spin–orbit coupling a gap in r²SCAN+U is usually too narrow, so it needn't be nearer the real one than the gap without.", "r²SCAN+U can choose the wrong magnetic order, or give one to a crystal that really has none."], "caution": "The crystal's structure or ground state is in some doubt; see the notes after the results.", "values": {"filled_shells": {"Pu 6d": {"electrons_per_atom": 1.7, "centre_eV": -3.06, "lower_mark_eV": -4.5, "upper_mark_eV": -2.1}, "Pu 5f": {"electrons_per_atom": 4.8, "centre_eV": -1.56, "lower_mark_eV": -2.9, "upper_mark_eV": -0.4}, "O 2p": {"electrons_per_atom": 4.7, "centre_eV": -1.9, "lower_mark_eV": -4.1, "upper_mark_eV": -0.3}, "H 1s": {"electrons_per_atom": 0.3, "centre_eV": -4.74, "lower_mark_eV": -5.0, "upper_mark_eV": -3.8}}, "shares_within_0.3_eV_of_the_valence_band_top_percent": {"O 2p": 78, "Pu 5f": 15, "the rest": 7}, "shares_within_0.3_eV_of_the_conduction_band_bottom_percent": {"Pu 5f": 77, "O 2p": 19, "the rest": 4}, "shares_of_the_highest_filled_state_percent": {"O 2p": 78, "Pu 5f": 15, "the rest": 8}, "shares_of_the_lowest_empty_state_percent": {"Pu 5f": 79, "O 2p": 17, "the rest": 4}, "other_spins_edge_below_the_valence_band_top_eV": 0.14, "other_spins_edge_above_the_conduction_band_bottom_eV": 0.13, "top_and_bottom_have_opposite_spins": true}, "structure": {"cell": {"a": 5.92, "b": 19.962, "c": 10.179}, "sites": [["Na", "8a", 0, 0, 0], ["Na", "16b", -0.0033, 0.0909, 0.658], ["Pu", "8a", 0, 0, 0.335], ["O", "16b", 0.0575, 0.1793, 0.0976], ["O", "16b", 0.107, 0.1977, 0.7152], ["O", "16b", 0.1095, 0.198, 0.4536], ["H", "16b", 0.0049, 0.1376, 0.1356]], "relaxed_in": "r²SCAN+U (U = 1 eV on Pu)", "starting_structure": "a guess, made by putting other elements into another crystal's structure, and relaxing or resizing it with learned potentials"}, "ground_state": {"method": "r²SCAN+U", "program": "dft", "energy_above_hull_meV_per_atom": 2, "magnetic_order": "ferromagnetic", "kind_of_order_is_decided_in_this_method": false}, "notes_on_the_results": {"notes": ["The remaining notes are on the crystal's structure and ground state.", "The ground state's moments on plutonium are the spins alone, without the orbital moments that spin–orbit coupling brings. The real moments on plutonium, and their order, may be quite different, or they may vanish.", "The magnetic order is undecided, since the lowest states are too close to rank with confidence.", "The electrons with a U may settle in several states, and this is the lowest that a search found in this cell."]}, "run_times": {"this_property": ["r²SCAN+U single point with density of states (24 atoms, 5×5×5 k-mesh, 11×11×11 k-mesh for the density of states, spin-polarised): 6.5 min on 16 vCPUs (Intel Xeon)."]}}